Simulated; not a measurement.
{"formula": "Li2Sc2Pd2PbSn", "space_group": "P-4m2", "property": "refractive index and optical absorption", "method": {"name": "r²SCAN with spin–orbit coupling, by independent particles, with the shift that would give HSE06's gap without the coupling, and without excitons, local fields or phonons", "program": "dft", "known_error": "In our tests it missed 15 measured gaps of compounds of Tl, Pb or Bi by 0.4 eV on average, mostly too low, and eight refractive indices were 4% too high."}, "notes": ["Each transition is smeared by 0.1 eV, which limits how well an onset is placed.", "The onsets share the error of HSE06's gap. In our tests on nine compounds of Pd, Pt or Ir without moments, none an oxide, fluoride or chloride, HSE06 missed the measured gap by 0.3 eV on average, either way.", "The remaining notes are on the crystal's structure and ground state.", "Without spin–orbit coupling, the gap in r²SCAN of a compound of Pb, Bi or Po can be far wider than the real one, as it is in PbTe and Bi₂Te₃."], "values": {"refractive_index_at_long_wavelengths": 4.49, "electronic_permittivity": 20.1, "refractive_index_at_589_nm": 4.57, "refractive_index_at_589_nm_by_polarisation": {"across c": 4.58, "along c": 4.55}, "birefringence_at_long_wavelengths": 0.009, "birefringence_at_589_nm": 0.032, "abbe_number": null, "onset_of_direct_absorption_at_1_per_μm_eV": 0.97, "onset_above_band_gap_eV": 0.45, "onset_of_direct_absorption_at_10_per_μm_eV": 1.12, "direct_absorption_at_589_nm_per_μm": 41, "efficiency_of_an_ideal_solar_cell_0.5_μm_thick_by_direct_absorption_percent": 12.2}, "structure": {"cell": {"a": 4.625, "c": 6.546}, "sites": [["Li", "2g", 0, 0.5, 0.255], ["Sc", "1a", 0, 0, 0], ["Sc", "1c", 0.5, 0.5, 0.5], ["Pd", "2g", 0, 0.5, 0.7398], ["Pb", "1b", 0.5, 0.5, 0], ["Sn", "1d", 0, 0, 0.5]], "relaxed_in": "r²SCAN", "starting_structure": "a calculated one from the Open Quantum Materials Database"}, "ground_state": {"method": "r²SCAN", "program": "dft", "energy_above_hull_meV_per_atom": 0, "magnetic_order": "none"}, "notes_on_the_results": {"notes": ["Every transition is moved up by 0.13 eV, which without the coupling would make the least direct gap 0.67 eV, as in HSE06. The coupling narrows r²SCAN's least direct gap by 0.02 eV, to 0.51 eV, which the shift makes 0.64 eV. It leaves r²SCAN's band gap as it is, so the band gap is taken as the 0.52 eV in HSE06.", "Direct absorption that is under 1 per μm, but can still matter in a thick piece, begins at the least direct gap of 0.64 eV.", "The polarisations' onsets lie close together: their spread, from where one reaches 1 per μm to where all do, is 0.01 eV.", "Up to 8 eV, the mean ε₂, smoothed by 0.1 eV, has peaks of 23 at 2.5 eV and 21 at 3.8 eV.", "Light of 589 nm lies above the direct gap, so the index there is the real part of a complex one, which we haven't tested and which can change fast with the wavelength. The mean index doesn't rise from 656 nm to 486, where it is 4.60 and 3.91, so it has no Abbe number.", "Sunlight (AM1.5G) offers 66.2 mA/cm² above the band gap of 0.52 eV, of which a film 500 nm thick on a mirror, with no reflection at its front, absorbs 52.4 by direct transitions. With only the radiative loss of a perfect absorber with that gap, a film's efficiency would be 12.2%.", "Without the coupling, by the same functional and shift, absorption would reach 1 per μm at 1.00 eV, which is 0.48 eV above its band gap of 0.52 eV; at 589 nm the absorption would be 40 per μm and the index 4.55; a film's efficiency would be 11.9%."]}, "run_times": {"this_property": ["r²SCAN single point (8 atoms, 64 k-points): 8 s on 4 vCPUs (Intel Xeon).", "HSE06 single point with band energies (8 atoms, 108 k-points, bands at 5 k-points): 29 s on 16 vCPUs (Intel Xeon).", "r²SCAN+SOC single point with band energies (8 atoms, 96 k-points, with a search for the band edges over many further k-points): 11 s on 16 vCPUs (Intel Xeon).", "r²SCAN+SOC ground state and band symmetries (8 atoms, 144 k-points): 41 s on 16 vCPUs (Intel Xeon).", "r²SCAN+SOC single point with independent-particle optics (8 atoms, 216 k-points, 13,824-point k-mesh for the optics, 190 bands): 18 min on 16 vCPUs (Intel Xeon).", "r²SCAN single point with independent-particle optics (8 atoms, 216 k-points, 13,824-point k-mesh for the optics, 95 bands): 2.1 min on 16 vCPUs (Intel Xeon).", "r²SCAN single point with independent-particle optics (8 atoms, 256 k-points, 95 bands, k·p interpolation between the k-points): 64 s on 4 vCPUs (Intel Xeon).", "Together these used 5.8 vCPU-hours."]}}